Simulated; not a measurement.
{"material": "amorphous Si₀.₈Al₀.₂O₁.₆₃N₀.₁₈ on Si", "family": "amorphous insulators on silicon, germanium and other cubic channels", "design": {"channel": "Si", "host": "Si", "guest": "Al", "share": 0.2, "nitrogen": 0.1}, "what": "one periodic stack of amorphous Si₀.₈Al₀.₂O₁.₆₃N₀.₁₈ and Si(001), with two interfaces", "formula": "Al9N9O88Si124", "method": "A stack is periodic, with two abrupt interfaces on Si(001), and has no native oxide, interlayer, hydrogen or fixed charge. The insulator has just enough extra anions to take the electrons of the faces' cut bonds. The insulator was melted and quenched between the faces by the learned potential PET-MAD, with every mass set to 25 u, under restraints that keep the channel whole, its back bonds free of anions, the anions apart and the film unpolarised. Then r²SCAN relaxed it for up to about eight steps at one k-point, with the channel's inner planes held, and lined up the two sides by the potentials at their atoms. The insulator's edges are medians over 6 cells of the glass alone, which PET-MAD quenched and r²SCAN relaxed. They are from PBE0 with 1/ε∞ of exact exchange, in one snapshot of PET-MAD's zero-point and 300 K vibrations. The channel's edges are HSE06's at r²SCAN's lattice, with the valence edge raised as spin–orbit coupling raises r²SCAN's. The code is our DFT code, but for the channel's lattice and spin–orbit shift and the glass's ε∞, which are VASP's.", "check_against_measurements": {"summary": "This method failed its check, against internal photoemission from one group on 12 channels and photoemission from seven groups on silicon. Between channels, a change in the insulator's conduction edge over the channel's valence edge was 0.68 eV off (root mean square), where 0.5 was allowed and predicting no change gives 0.70. A change of insulator was 0.69 eV off for electrons, against 0.64, and 0.87 for holes, against 0.92. Without silica, both were about twice as far off as predicting no change. Against internal photoemission, the conduction edges of insulators other than silica lay 0.5 eV too low on silicon, on average, and 0.5 eV too high on germanium. Barriers for holes were 0.7 eV too high on average, and Al₂O₃'s and HfO₂'s on silicon 0.9 to 2.3 eV too high. Nine of the alloy channels weren't compared, SiGe among them. The channel's gap, which the barrier for electrons subtracts, is unchecked, as are the density, the permittivity and the bonds.", "properties": {}}, "caveats": ["The potential feels no long-range field, and it sets where the ions near the interface end up, and so the interface's dipole. Melting eight pairs again in r²SCAN moved their mean barriers by up to 0.7 eV, and the standard errors leave that out.", "A stack has a gap if r²SCAN gives it over 0.3 eV at its one k-point. The others are averaged in, and the mean is unsound if they are the majority.", "By our own rule, a cell is partly crystallised if its cations' strongest Bragg peak is over half a perfect crystal's. Glassy ones have 0.15 to 0.4 of it, and some lie between.", "The hybrid's gaps of these glasses can miss those of real films by about 2 eV either way. Silica's is 9.9 eV against a measured 8.9 (Afanas'ev and Stesmans, 2000)."], "against_photoemission": "This very pair wasn't compared. In the check's SiO₂ on Si, the insulator's conduction edge over the channel's valence edge is 0.11 eV below the median of 3 series of measurements (whose values span 0.2 eV), and the barrier for holes is 1.13 eV above the median of 5 series of measurements (whose values span 0.5 eV). Nitrogen moves the valence edge, and this design may miss by another amount.", "this_stack": {"electron_barrier_ev": 2.925, "hole_barrier_ev": 4.179, "r2scan_gap_at_one_k_point_ev": 0.676}, "mean_of_all_stacks": {"electron_barrier_ev": 2.473, "hole_barrier_ev": 4.635, "percent_with_a_gap": 70.0}, "partly_crystallised": false, "strongest_bragg_peak_of_the_cations": 0.192, "mean_atom_of_the_channel_faces": {"bonds_to_insulator_anions": 1.938, "bonds_to_insulator_cations": 0.062, "bonds_along_the_face": 0.0, "share_with_under_four_bonds": 0.062}, "largest_force_left_ev_angstrom": 0.046, "quench_ps": 13.8, "structure_from_learned_potential": {"lattice_angstrom": [[10.88, 0.0, 0.0], [0.0, 10.88, 0.0], [0.0, 0.0, 32.35]], "sites_fractional": [["Si", 0.9884, 0.9862, 0.4173], ["Si", 0.2759, 0.2616, 0.421], ["Si", 0.0374, 0.5345, 0.4272], ["Si", 0.2278, 0.7558, 0.4198], ["Si", 0.5555, 0.0286, 0.4303], ["Si", 0.7364, 0.2547, 0.4192], ["Si", 0.4675, 0.481, 0.4232], ["Si", 0.7746, 0.791, 0.4286], ["Si", 0.1306, 0.3809, 0.3824], ["Si", 0.3889, 0.1188, 0.3827], ["Si", 0.1176, 0.8751, 0.3731], ["Si", 0.3723, 0.6347, 0.3819], ["Si", 0.6177, 0.3852, 0.3789], ["Si", 0.8786, 0.1366, 0.3797], ["Si", 0.6344, 0.8826, 0.3817], ["Si", 0.8768, 0.6305, 0.3868], ["Si", 0.0053, 0.2573, 0.3379], ["Si", 0.2555, 0.0022, 0.3374], ["Si", 0.9923, 0.7448, 0.3361], ["Si", 0.2533, 0.5044, 0.3379], ["Si", 0.5016, 0.2497, 0.3372], ["Si", 0.7551, 0.0063, 0.3372], ["Si", 0.5034, 0.7547, 0.3394], ["Si", 0.7527, 0.5069, 0.3396], ["Si", 0.125, 0.125, 0.2943], ["Si", 0.375, 0.375, 0.2943], ["Si", 0.125, 0.625, 0.2943], ["Si", 0.375, 0.875, 0.2943], ["Si", 0.625, 0.125, 0.2943], ["Si", 0.875, 0.375, 0.2943], ["Si", 0.625, 0.625, 0.2943], ["Si", 0.875, 0.875, 0.2943], ["Si", 0.0, 0.0, 0.2522], ["Si", 0.25, 0.25, 0.2522], ["Si", 0.0, 0.5, 0.2522], ["Si", 0.25, 0.75, 0.2522], ["Si", 0.5, 0.0, 0.2522], ["Si", 0.75, 0.25, 0.2522], ["Si", 0.5, 0.5, 0.2522], ["Si", 0.75, 0.75, 0.2522], ["Si", 0.125, 0.375, 0.2102], ["Si", 0.375, 0.125, 0.2102], ["Si", 0.125, 0.875, 0.2102], ["Si", 0.375, 0.625, 0.2102], ["Si", 0.625, 0.375, 0.2102], ["Si", 0.875, 0.125, 0.2102], ["Si", 0.625, 0.875, 0.2102], ["Si", 0.875, 0.625, 0.2102], ["Si", 0.0, 0.25, 0.1682], ["Si", 0.25, 0.0, 0.1682], ["Si", 0.0, 0.75, 0.1682], ["Si", 0.25, 0.5, 0.1682], ["Si", 0.5, 0.25, 0.1682], ["Si", 0.75, 0.0, 0.1682], ["Si", 0.5, 0.75, 0.1682], ["Si", 0.75, 0.5, 0.1682], ["Si", 0.125, 0.125, 0.1261], ["Si", 0.375, 0.375, 0.1261], ["Si", 0.125, 0.625, 0.1261], ["Si", 0.375, 0.875, 0.1261], ["Si", 0.625, 0.125, 0.1261], ["Si", 0.875, 0.375, 0.1261], ["Si", 0.625, 0.625, 0.1261], ["Si", 0.875, 0.875, 0.1261], ["Si", 0.9906, 0.0086, 0.0856], ["Si", 0.2499, 0.2509, 0.0861], ["Si", 0.0013, 0.5028, 0.0849], ["Si", 0.2528, 0.7438, 0.0857], ["Si", 0.5014, 0.0027, 0.0862], ["Si", 0.7404, 0.2557, 0.0815], ["Si", 0.5093, 0.4932, 0.0818], ["Si", 0.7562, 0.7419, 0.0849], ["Si", 0.1284, 0.3778, 0.0456], ["Si", 0.384, 0.1375, 0.045], ["Si", 0.121, 0.8774, 0.0503], ["Si", 0.378, 0.6172, 0.0441], ["Si", 0.6292, 0.3768, 0.0302], ["Si", 0.8568, 0.1217, 0.0417], ["Si", 0.6233, 0.8683, 0.0491], ["Si", 0.8852, 0.6246, 0.0395], ["Si", 0.9791, 0.2681, 0.0108], ["Si", 0.2778, 0.976, 0.0188], ["Si", 0.9981, 0.778, 0.0039], ["Si", 0.2785, 0.4717, 0.0034], ["Si", 0.4742, 0.2533, 0.9913], ["Si", 0.7597, 0.9575, 0.0031], ["Si", 0.4729, 0.7752, 0.0088], ["Si", 0.7891, 0.496, 0.9903], ["O", 0.5635, 0.693, 0.6134], ["Si", 0.8635, 0.0053, 0.709], ["Si", 0.7007, 0.5966, 0.6346], ["Si", 0.2191, 0.963, 0.75], ["N", 0.1814, 0.7977, 0.578], ["O", 0.0311, 0.8127, 0.8656], ["O", 0.277, 0.5273, 0.8224], ["O", 0.9714, 0.6579, 0.5769], ["Si", 0.4291, 0.076, 0.9134], ["Si", 0.2285, 0.4101, 0.5548], ["O", 0.9856, 0.4736, 0.4699], ["O", 0.5643, 0.9745, 0.4781], ["N", 0.8725, 0.0263, 0.7634], ["O", 0.0142, 0.0259, 0.5437], ["O", 0.1758, 0.6286, 0.8906], ["Al", 0.9448, 0.1945, 0.6371], ["O", 0.1182, 0.1974, 0.644], ["O", 0.8398, 0.4153, 0.5319], ["N", 0.2483, 0.3938, 0.8898], ["O", 0.303, 0.7452, 0.6493], ["O", 0.0424, 0.7616, 0.6455], ["O", 0.6916, 0.9452, 0.9579], ["O", 0.9083, 0.8586, 0.7177], ["O", 0.2957, 0.5833, 0.722], ["O", 0.7059, 0.5183, 0.678], ["O", 0.4929, 0.0873, 0.6861], ["Si", 0.5076, 0.3711, 0.7874], ["N", 0.0951, 0.9078, 0.7787], ["O", 0.5481, 0.743, 0.9665], ["Al", 0.155, 0.8893, 0.8291], ["O", 0.8595, 0.1503, 0.8402], ["N", 0.4348, 0.0953, 0.8599], ["Si", 0.6305, 0.1323, 0.6713], ["O", 0.1497, 0.4237, 0.7546], ["Si", 0.5666, 0.1401, 0.8338], ["O", 0.161, 0.5445, 0.5459], ["Si", 0.3091, 0.1138, 0.8281], ["N", 0.2597, 0.2605, 0.8288], ["O", 0.868, 0.1312, 0.5947], ["O", 0.8867, 0.878, 0.9998], ["O", 0.0409, 0.2124, 0.9695], ["O", 0.0758, 0.7692, 0.5115], ["O", 0.601, 0.1028, 0.6224], ["O", 0.7878, 0.3371, 0.4573], ["O", 0.1574, 0.2854, 0.5436], ["O", 0.6411, 0.2055, 0.8712], ["Si", 0.8784, 0.0118, 0.5654], ["Si", 0.7715, 0.3898, 0.7893], ["O", 0.707, 0.6223, 0.5513], ["O", 0.2399, 0.1784, 0.4612], ["O", 0.5942, 0.4162, 0.5341], ["Si", 0.7835, 0.682, 0.9093], ["O", 0.2808, 0.3528, 0.688], ["O", 0.0547, 0.9769, 0.9214], ["O", 0.7199, 0.7921, 0.4764], ["O", 0.2804, 0.0801, 0.9268], ["Al", 0.9714, 0.3096, 0.9328], ["O", 0.506, 0.5288, 0.4692], ["Si", 0.331, 0.4021, 0.8442], ["O", 0.4865, 0.1733, 0.9478], ["O", 0.2931, 0.8505, 0.732], ["O", 0.7762, 0.248, 0.7726], ["O", 0.6644, 0.0504, 0.8108], ["Si", 0.1746, 0.8164, 0.6287], ["Si", 0.9022, 0.3607, 0.489], ["O", 0.3521, 0.416, 0.5252], ["Si", 0.7952, 0.1154, 0.7952], ["Si", 0.4579, 0.0665, 0.6359], ["Al", 0.2305, 0.0114, 0.4641], ["Si", 0.1503, 0.0751, 0.9034], ["Al", 0.2627, 0.2875, 0.639], ["O", 0.0702, 0.0211, 0.4569], ["O", 0.8701, 0.7979, 0.9227], ["O", 0.7741, 0.3808, 0.84], ["Al", 0.0369, 0.4586, 0.7883], ["O", 0.9741, 0.2359, 0.4946], ["O", 0.0822, 0.2065, 0.8932], ["O", 0.303, 0.028, 0.7879], ["O", 0.0688, 0.7654, 0.958], ["O", 0.0382, 0.3773, 0.8357], ["O", 0.4653, 0.6217, 0.5424], ["Al", 0.1045, 0.1603, 0.5147], ["O", 0.4949, 0.7464, 0.6879], ["O", 0.6585, 0.2785, 0.6758], ["O", 0.6352, 0.4381, 0.7761], ["N", 0.9619, 0.0722, 0.6773], ["O", 0.4484, 0.9184, 0.6241], ["O", 0.1802, 0.9558, 0.6469], ["Al", 0.3432, 0.7223, 0.7066], ["Si", 0.5811, 0.697, 0.5589], ["Si", 0.5956, 0.8501, 0.9351], ["O", 0.2286, 0.5394, 0.9622], ["O", 0.7267, 0.0432, 0.6946], ["O", 0.884, 0.4741, 0.7751], ["Si", 0.142, 0.3076, 0.8601], ["O", 0.776, 0.5751, 0.9454], ["O", 0.8342, 0.273, 0.9117], ["Si", 0.9453, 0.8882, 0.7658], ["O", 0.5911, 0.836, 0.5444], ["O", 0.8798, 0.3321, 0.6533], ["O", 0.1925, 0.0302, 0.8559], ["O", 0.2833, 0.8642, 0.4499], ["Si", 0.4746, 0.4903, 0.5167], ["O", 0.6572, 0.7572, 0.9008], ["O", 0.3512, 0.1578, 0.6243], ["O", 0.8031, 0.7014, 0.6345], ["O", 0.64, 0.1509, 0.4365], ["O", 0.8893, 0.8873, 0.5941], ["O", 0.8892, 0.3778, 0.9857], ["O", 0.1397, 0.6421, 0.4382], ["N", 0.7108, 0.4611, 0.6072], ["Si", 0.1724, 0.5031, 0.9178], ["O", 0.3942, 0.3967, 0.7583], ["Si", 0.9276, 0.7535, 0.6121], ["O", 0.3721, 0.3631, 0.9875], ["Si", 0.1155, 0.0679, 0.672], ["O", 0.2592, 0.7724, 0.8343], ["Si", 0.945, 0.709, 0.8359], ["O", 0.2219, 0.0245, 0.5179], ["O", 0.3708, 0.371, 0.4347], ["O", 0.0363, 0.4511, 0.9234], ["Si", 0.6673, 0.9026, 0.5065], ["Si", 0.011, 0.8347, 0.9178], ["O", 0.1847, 0.0692, 0.7171], ["N", 0.3668, 0.8783, 0.9973], ["O", 0.2628, 0.4042, 0.6031], ["O", 0.4891, 0.9402, 0.9183], ["Al", 0.128, 0.9051, 0.5368], ["Si", 0.2031, 0.6401, 0.8412], ["O", 0.5169, 0.2229, 0.7953], ["Si", 0.7823, 0.2549, 0.8666], ["Si", 0.1015, 0.6799, 0.551], ["Si", 0.72, 0.4695, 0.5542], ["O", 0.0598, 0.6215, 0.8189], ["O", 0.887, 0.7894, 0.8], ["O", 0.4749, 0.4129, 0.8364], ["O", 0.7699, 0.9867, 0.5303], ["Si", 0.7426, 0.3842, 0.6538], ["O", 0.8827, 0.8924, 0.4339], ["Si", 0.2763, 0.4376, 0.7279], ["Si", 0.457, 0.7819, 0.642], ["O", 0.8506, 0.6389, 0.8662]]}, "structure_after_r2scan": {"lattice_angstrom": [[10.88, 0.0, 0.0], [0.0, 10.88, 0.0], [0.0, 0.0, 32.35]], "sites_fractional": [["Si", 0.9852, 0.9897, 0.4162], ["Si", 0.2832, 0.2487, 0.4159], ["Si", 0.0336, 0.5218, 0.4249], ["Si", 0.2213, 0.7477, 0.4181], ["Si", 0.5506, 0.0235, 0.4243], ["Si", 0.7286, 0.2512, 0.4151], ["Si", 0.4649, 0.4774, 0.4193], ["Si", 0.7765, 0.7895, 0.425], ["Si", 0.1303, 0.3716, 0.3817], ["Si", 0.3926, 0.1119, 0.3772], ["Si", 0.1144, 0.8746, 0.373], ["Si", 0.3702, 0.6336, 0.3806], ["Si", 0.6151, 0.3845, 0.3757], ["Si", 0.8759, 0.1363, 0.3784], ["Si", 0.6357, 0.878, 0.3789], ["Si", 0.8765, 0.6257, 0.3862], ["Si", 0.004, 0.2553, 0.3367], ["Si", 0.2525, 0.9985, 0.336], ["Si", 0.9906, 0.7434, 0.3358], ["Si", 0.2508, 0.5008, 0.3375], ["Si", 0.5013, 0.2488, 0.3345], ["Si", 0.7548, 0.0051, 0.336], ["Si", 0.5021, 0.7523, 0.3381], ["Si", 0.7531, 0.5061, 0.3383], ["Si", 0.125, 0.125, 0.2943], ["Si", 0.375, 0.375, 0.2943], ["Si", 0.125, 0.625, 0.2943], ["Si", 0.375, 0.875, 0.2943], ["Si", 0.625, 0.125, 0.2943], ["Si", 0.875, 0.375, 0.2943], ["Si", 0.625, 0.625, 0.2943], ["Si", 0.875, 0.875, 0.2943], ["Si", 0.0, 0.0, 0.2522], ["Si", 0.25, 0.25, 0.2522], ["Si", 0.0, 0.5, 0.2522], ["Si", 0.25, 0.75, 0.2522], ["Si", 0.5, 0.0, 0.2522], ["Si", 0.75, 0.25, 0.2522], ["Si", 0.5, 0.5, 0.2522], ["Si", 0.75, 0.75, 0.2522], ["Si", 0.125, 0.375, 0.2102], ["Si", 0.375, 0.125, 0.2102], ["Si", 0.125, 0.875, 0.2102], ["Si", 0.375, 0.625, 0.2102], ["Si", 0.625, 0.375, 0.2102], ["Si", 0.875, 0.125, 0.2102], ["Si", 0.625, 0.875, 0.2102], ["Si", 0.875, 0.625, 0.2102], ["Si", 0.0, 0.25, 0.1682], ["Si", 0.25, 0.0, 0.1682], ["Si", 0.0, 0.75, 0.1682], ["Si", 0.25, 0.5, 0.1682], ["Si", 0.5, 0.25, 0.1682], ["Si", 0.75, 0.0, 0.1682], ["Si", 0.5, 0.75, 0.1682], ["Si", 0.75, 0.5, 0.1682], ["Si", 0.125, 0.125, 0.1261], ["Si", 0.375, 0.375, 0.1261], ["Si", 0.125, 0.625, 0.1261], ["Si", 0.375, 0.875, 0.1261], ["Si", 0.625, 0.125, 0.1261], ["Si", 0.875, 0.375, 0.1261], ["Si", 0.625, 0.625, 0.1261], ["Si", 0.875, 0.875, 0.1261], ["Si", 0.9915, 0.0063, 0.0848], ["Si", 0.25, 0.2506, 0.0852], ["Si", 0.0013, 0.5016, 0.0838], ["Si", 0.253, 0.743, 0.0847], ["Si", 0.5022, 0.0021, 0.0852], ["Si", 0.741, 0.2543, 0.0806], ["Si", 0.5057, 0.4937, 0.0806], ["Si", 0.7546, 0.7434, 0.0842], ["Si", 0.1261, 0.3746, 0.0434], ["Si", 0.3809, 0.1341, 0.0431], ["Si", 0.1195, 0.8743, 0.0483], ["Si", 0.3734, 0.6149, 0.0407], ["Si", 0.6238, 0.3729, 0.0288], ["Si", 0.8561, 0.1182, 0.0401], ["Si", 0.6209, 0.8665, 0.0466], ["Si", 0.8818, 0.6231, 0.0382], ["Si", 0.9779, 0.2631, 0.0079], ["Si", 0.2781, 0.9706, 0.0161], ["Si", 0.9956, 0.7747, 0.0019], ["Si", 0.2737, 0.4662, 0.9995], ["Si", 0.4678, 0.2488, 0.9885], ["Si", 0.7597, 0.9537, 0.0003], ["Si", 0.4694, 0.7741, 0.0054], ["Si", 0.7818, 0.4928, 0.9897], ["O", 0.5458, 0.6795, 0.609], ["Si", 0.8476, 0.9877, 0.7058], ["Si", 0.6817, 0.5789, 0.631], ["Si", 0.2054, 0.9482, 0.7461], ["N", 0.1618, 0.7762, 0.5732], ["O", 0.0233, 0.7973, 0.8625], ["O", 0.2636, 0.5108, 0.8158], ["O", 0.9513, 0.6388, 0.5721], ["Si", 0.4229, 0.0695, 0.9101], ["Si", 0.2065, 0.388, 0.5465], ["O", 0.9798, 0.4558, 0.4667], ["O", 0.5502, 0.9651, 0.472], ["N", 0.8593, 0.011, 0.7595], ["O", 0.9875, 0.0015, 0.5372], ["O", 0.1725, 0.6162, 0.8853], ["Al", 0.9261, 0.1753, 0.6333], ["O", 0.0995, 0.1764, 0.6386], ["O", 0.8226, 0.4068, 0.528], ["N", 0.2355, 0.3807, 0.8838], ["O", 0.2866, 0.7288, 0.6446], ["O", 0.0249, 0.7414, 0.6408], ["O", 0.6916, 0.9432, 0.9547], ["O", 0.8941, 0.8421, 0.7149], ["O", 0.2851, 0.5636, 0.715], ["O", 0.6857, 0.4999, 0.674], ["O", 0.4748, 0.068, 0.6818], ["Si", 0.493, 0.3529, 0.7811], ["N", 0.082, 0.895, 0.7749], ["O", 0.548, 0.7406, 0.9636], ["Al", 0.1435, 0.8735, 0.8254], ["O", 0.8473, 0.1409, 0.8353], ["N", 0.4239, 0.0846, 0.8555], ["Si", 0.613, 0.1134, 0.6679], ["O", 0.1333, 0.4096, 0.7485], ["Si", 0.555, 0.1268, 0.8293], ["O", 0.1401, 0.5245, 0.5395], ["Si", 0.2978, 0.0993, 0.8238], ["N", 0.2461, 0.2449, 0.8232], ["O", 0.852, 0.1125, 0.5902], ["O", 0.8881, 0.8776, 0.994], ["O", 0.0321, 0.2131, 0.9643], ["O", 0.0565, 0.7504, 0.5068], ["O", 0.5847, 0.0848, 0.6186], ["O", 0.7739, 0.3419, 0.4518], ["O", 0.1341, 0.2678, 0.5313], ["O", 0.6302, 0.1954, 0.8658], ["Si", 0.8556, 0.9915, 0.5618], ["Si", 0.7567, 0.3744, 0.7828], ["O", 0.6865, 0.6071, 0.5466], ["O", 0.2694, 0.157, 0.455], ["O", 0.576, 0.3987, 0.5297], ["Si", 0.7755, 0.6723, 0.9075], ["O", 0.2615, 0.3365, 0.6814], ["O", 0.0497, 0.9631, 0.9172], ["O", 0.7107, 0.7846, 0.4712], ["O", 0.274, 0.0696, 0.9224], ["Al", 0.9513, 0.3145, 0.9317], ["O", 0.4951, 0.5215, 0.4665], ["Si", 0.3173, 0.386, 0.8384], ["O", 0.478, 0.1699, 0.944], ["O", 0.2767, 0.8345, 0.7271], ["O", 0.7634, 0.2319, 0.7666], ["O", 0.6527, 0.0363, 0.8064], ["Si", 0.1567, 0.7965, 0.6239], ["Si", 0.8851, 0.3513, 0.4857], ["O", 0.3326, 0.3997, 0.5179], ["Si", 0.7825, 0.1022, 0.7911], ["Si", 0.4413, 0.0491, 0.6317], ["Al", 0.2304, 0.0038, 0.4646], ["Si", 0.1437, 0.0626, 0.8994], ["Al", 0.2424, 0.2669, 0.6333], ["O", 0.0681, 0.0358, 0.4551], ["O", 0.8669, 0.7839, 0.9201], ["O", 0.7584, 0.3691, 0.8333], ["Al", 0.0217, 0.4416, 0.7833], ["O", 0.9377, 0.2165, 0.491], ["O", 0.0728, 0.1886, 0.8873], ["O", 0.2914, 0.0149, 0.7829], ["O", 0.0662, 0.7543, 0.9559], ["O", 0.0251, 0.3585, 0.8297], ["O", 0.4445, 0.6027, 0.5397], ["Al", 0.0666, 0.1345, 0.5097], ["O", 0.4794, 0.7321, 0.6834], ["O", 0.6383, 0.2603, 0.6713], ["O", 0.62, 0.4193, 0.7683], ["N", 0.9439, 0.0514, 0.6724], ["O", 0.431, 0.9018, 0.619], ["O", 0.1608, 0.937, 0.6408], ["Al", 0.3291, 0.7059, 0.7029], ["Si", 0.5605, 0.6809, 0.5545], ["Si", 0.5947, 0.8477, 0.9324], ["O", 0.2218, 0.5274, 0.9572], ["O", 0.7107, 0.0254, 0.6907], ["O", 0.8702, 0.4569, 0.7681], ["Si", 0.1286, 0.2918, 0.8556], ["O", 0.7666, 0.5654, 0.9434], ["O", 0.8241, 0.2703, 0.906], ["Si", 0.9323, 0.873, 0.763], ["O", 0.567, 0.817, 0.5369], ["O", 0.8591, 0.3132, 0.6479], ["O", 0.1855, 0.0128, 0.8518], ["O", 0.2724, 0.8542, 0.4497], ["Si", 0.4569, 0.4743, 0.5127], ["O", 0.6542, 0.7543, 0.8977], ["O", 0.3345, 0.1391, 0.6192], ["O", 0.7845, 0.6827, 0.6303], ["O", 0.6364, 0.1443, 0.4324], ["O", 0.8685, 0.8665, 0.5897], ["O", 0.8829, 0.3749, 0.9823], ["O", 0.1361, 0.6302, 0.4351], ["N", 0.6904, 0.4451, 0.6031], ["Si", 0.165, 0.4911, 0.9129], ["O", 0.3791, 0.3746, 0.7515], ["Si", 0.9092, 0.7336, 0.6079], ["O", 0.3671, 0.359, 0.982], ["Si", 0.0975, 0.0474, 0.6673], ["O", 0.2468, 0.7554, 0.8261], ["Si", 0.9344, 0.6944, 0.8338], ["O", 0.2, 0.0101, 0.517], ["O", 0.3715, 0.3639, 0.4281], ["O", 0.0259, 0.4456, 0.9166], ["Si", 0.6475, 0.8891, 0.5013], ["Si", 0.007, 0.821, 0.9156], ["O", 0.1693, 0.0499, 0.7116], ["N", 0.3667, 0.8786, 0.9914], ["O", 0.2383, 0.3755, 0.5948], ["O", 0.4897, 0.9369, 0.9141], ["Al", 0.1092, 0.8851, 0.5328], ["Si", 0.1921, 0.6237, 0.8357], ["O", 0.5049, 0.2053, 0.7896], ["Si", 0.771, 0.2465, 0.8615], ["Si", 0.0814, 0.6597, 0.5461], ["Si", 0.7002, 0.4545, 0.5503], ["O", 0.0459, 0.6052, 0.8151], ["O", 0.8768, 0.7747, 0.7975], ["O", 0.4609, 0.3964, 0.8294], ["O", 0.7453, 0.9719, 0.5274], ["Si", 0.7223, 0.3663, 0.6496], ["O", 0.883, 0.8923, 0.4331], ["Si", 0.2607, 0.4191, 0.7222], ["Si", 0.4394, 0.7666, 0.6378], ["O", 0.8395, 0.6258, 0.8639]]}, "definitions": "The barrier for holes is the channel's valence edge less the insulator's, and that for electrons is the insulator's conduction edge less the channel's. By our own rule, the glass's valence edge passes over one filled level for every 20 anions, which in oxides usually puts it 0.2 to 0.7 eV under the highest, and with nitrogen can put it further. Its conduction edge passes over up to as many empty levels that are spread over fewer than ten atoms.", "run_times": ["r²SCAN and HSE06 on the channel's crystal in our DFT code (8 atoms): 26 s on 16 vCPUs (Intel Xeon).", "melt, quench and vibrations of the glass with PET-MAD, 6 runs (118 atoms): 1,769 to 3,896 s each on 4 vCPUs (AMD EPYC).", "r²SCAN relaxation of the glass in our DFT code, 6 runs (118 atoms): 90 to 330 s each on 16 vCPUs (AMD EPYC, Intel Xeon).", "levels of the glass in our DFT code, once with HSE06 and twice with dielectric-dependent PBE0, 6 runs (118 atoms): 316 to 517 s each on 16 vCPUs (AMD EPYC, Intel Xeon).", "melt and quench of the insulator on the channel with PET-MAD, 10 runs (230 atoms): 725 to 2,435 s each on 16 vCPUs (AMD EPYC, Intel Xeon).", "r²SCAN relaxation of the stack in our DFT code, 10 runs (230 atoms): 110 to 191 s each on 16 vCPUs (AMD EPYC, Intel Xeon)."]}